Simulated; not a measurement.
{"series": "HfO2 with 1 Ba on cation sites and 1 anion vacancy, in a cell of 32 formula units, as a (001) film", "what_changes": "the strain", "about": "These values are gathered from the members' own records, and the series may have further members that aren't given here. A pair of members is compared in the methods that have both. The methods disagree on it if two put it in opposite orders, each by more than any stated margin, and it's otherwise too close to tell if one is within that margin. Signs are counted likewise. A percentage is null where the mean size is within the margin. Agreement between methods doesn't show that they're right.", "quantities": [{"quantity": "the monoclinic (P2₁/c) phase's energy over that of the polar phase in the film's named orientation, in meV per formula unit", "methods_and_checks": ["DFT, from structures that the learned potential PET-MAD proposed. Each semilocal functional has its own relaxations, and any other method is a single point on those of r²SCAN+rVV10. A film is a bulk cell, strained from its own composition's stress-free polar phase. This phase takes its lowest orientation on that plane in r²SCAN+rVV10, while the polar one that it's set against isn't turned. The other methods mostly keep that orientation, which needn't be their lowest. The nearest checks against measurements follow, for r²SCAN+rVV10. The tetragonal phase's energy over the monoclinic's at 0 K, against the heats of that change in hot HfO2 and ZrO2: 28% too high on 2 values (mark 30%); the change is 98% off. This missed our marks. Whether the dopants with which one lab found a high remanent polarisation (Y, La, Sr, Ba, Nd, Sm and Er) favour polar over monoclinic HfO2, at 6.25%, more than those with a low one (Al, Ga, In, Mg, Co and Ni): 42 of 42 pairs go the right way. This met our marks. The order within either group wasn't tested. Which way HfO2's phases move with more Y, Sr, Ba, Mg or Ce, against experiment: 5 of 6 go the right way. This met our marks. The wrong one is Mg's."], "members": [{"member": "-3%", "r²SCAN+rVV10": -22.0, "r²SCAN": -37.3, "PBEsol": -35.4, "LDA": -24.0, "HSE06": -41.3}, {"member": "-2%", "r²SCAN+rVV10": -20.9, "r²SCAN": -35.7, "PBEsol": -34.6, "LDA": -23.5, "HSE06": -39.7}, {"member": "-1%", "r²SCAN+rVV10": -21.8, "r²SCAN": -36.1, "PBEsol": -35.9, "LDA": -25.3, "HSE06": -40.2}, {"member": "0%", "r²SCAN+rVV10": -24.3, "r²SCAN": -37.8, "PBEsol": -38.8, "LDA": -28.9, "HSE06": -42.2}, {"member": "1%", "r²SCAN+rVV10": -27.7, "r²SCAN": -40.1, "PBEsol": -42.6, "LDA": -33.8, "HSE06": -45.0}, {"member": "2%", "r²SCAN+rVV10": -53.7, "r²SCAN": -70.9, "PBEsol": -69.7, "LDA": -59.4, "HSE06": -69.9}, {"member": "3%", "note": "The polar phase isn't kept in r²SCAN.", "r²SCAN+rVV10": -88.2, "PBEsol": -102.6, "LDA": -96.6, "HSE06": -100.4}], "agreement": {"margin": 2.0, "all methods": {"on_each_member's_sign": {"agree": 7, "disagree": 0}, "on_each_pair's_order": {"agree": 16, "disagree": 0, "too_close_to_tell": 5}}, "PBEsol against r²SCAN+rVV10": {"on_each_member's_sign": {"agree": 7, "disagree": 0}, "on_each_pair's_order": {"agree": 18, "disagree": 0, "too_close_to_tell": 3}, "mean_difference": -14.4, "mean_absolute_difference_as_percent_of_the_mean_size": 39.1, "mean_absolute_difference_in_changes_between_members_as_percent_of_their_mean_size": 3.9}, "LDA against r²SCAN+rVV10": {"on_each_member's_sign": {"agree": 7, "disagree": 0}, "on_each_pair's_order": {"agree": 18, "disagree": 0, "too_close_to_tell": 3}, "mean_difference": -4.7, "mean_absolute_difference_as_percent_of_the_mean_size": 12.7, "mean_absolute_difference_in_changes_between_members_as_percent_of_their_mean_size": 10.5}, "HSE06 against r²SCAN+rVV10": {"on_each_member's_sign": {"agree": 7, "disagree": 0}, "on_each_pair's_order": {"agree": 16, "disagree": 0, "too_close_to_tell": 5}, "mean_difference": -17.2, "mean_absolute_difference_as_percent_of_the_mean_size": 46.4, "mean_absolute_difference_in_changes_between_members_as_percent_of_their_mean_size": 10.2}, "r²SCAN against r²SCAN+rVV10": {"on_each_member's_sign": {"agree": 6, "disagree": 0}, "on_each_pair's_order": {"agree": 10, "disagree": 0, "too_close_to_tell": 5}, "mean_difference": -14.6, "mean_absolute_difference_as_percent_of_the_mean_size": 51.3, "mean_absolute_difference_in_changes_between_members_as_percent_of_their_mean_size": 16.2}}}, {"quantity": "the tetragonal (P4₂/nmc) phase's energy over that of the polar phase in the film's named orientation, in meV per formula unit", "methods_and_checks": ["DFT, from structures that the learned potential PET-MAD proposed. Each semilocal functional has its own relaxations, and any other method is a single point on those of r²SCAN+rVV10. A film is a bulk cell, strained from its own composition's stress-free polar phase. This phase takes its lowest orientation on that plane in r²SCAN+rVV10, while the polar one that it's set against isn't turned. The other methods mostly keep that orientation, which needn't be their lowest. The nearest checks against measurements follow, for r²SCAN+rVV10. The tetragonal phase's energy over the monoclinic's at 0 K, against the heats of that change in hot HfO2 and ZrO2: 28% too high on 2 values (mark 30%); the change is 98% off. This missed our marks. Whether the dopants with which one lab found a high remanent polarisation (Y, La, Sr, Ba, Nd, Sm and Er) favour polar over monoclinic HfO2, at 6.25%, more than those with a low one (Al, Ga, In, Mg, Co and Ni): 42 of 42 pairs go the right way. This met our marks. The order within either group wasn't tested. Which way HfO2's phases move with more Y, Sr, Ba, Mg or Ce, against experiment: 5 of 6 go the right way. This met our marks. The wrong one is Mg's."], "members": [{"member": "-3%", "note": "No value, as the tetragonal phase distorted past our own limits for counting it as that phase."}, {"member": "-2%", "note": "Its own record lists a doubt. The cell that is listed as tetragonal is so only on average. It has distorted with the cell's own period, and only 55% of the Hf and Zr that could have eight bonds keep them. An undistorted tetragonal phase would lie higher.", "r²SCAN+rVV10": 59.8, "r²SCAN": 61.1, "PBEsol": 50.4, "LDA": 44.1, "HSE06": 49.3}, {"member": "-1%", "note": "Its own record lists a doubt. The cell that is listed as tetragonal is so only on average. It has distorted with the cell's own period, and only 55% of the Hf and Zr that could have eight bonds keep them. An undistorted tetragonal phase would lie higher.", "r²SCAN+rVV10": 70.5, "r²SCAN": 71.7, "PBEsol": 61.4, "LDA": 55.8, "HSE06": 61.5}, {"member": "0%", "note": "Its own record lists a doubt. The cell that is listed as tetragonal is so only on average. It has distorted with the cell's own period, and only 37% of the Hf and Zr that could have eight bonds keep them. An undistorted tetragonal phase would lie higher.", "r²SCAN+rVV10": 77.1, "r²SCAN": 76.2, "PBEsol": 68.2, "LDA": 66.1, "HSE06": 68.8}, {"member": "1%", "note": "Its own record lists a doubt. The cell that is listed as tetragonal is so only on average. It has distorted with the cell's own period, and only 37% of the Hf and Zr that could have eight bonds keep them. An undistorted tetragonal phase would lie higher. In r²SCAN, the tetragonal phase distorted past our own limits for counting it as that phase.", "r²SCAN+rVV10": 79.6, "PBEsol": 71.1, "LDA": 71.2, "HSE06": 72.4}, {"member": "2%", "note": "Its own record lists a doubt. The cell that is listed as tetragonal is so only on average. It has distorted with the cell's own period, and only 18% of the Hf and Zr that could have eight bonds keep them. An undistorted tetragonal phase would lie higher. In r²SCAN, the tetragonal phase distorted past our own limits for counting it as that phase.", "r²SCAN+rVV10": 76.2, "PBEsol": 68.8, "LDA": 74.6, "HSE06": 69.7}, {"member": "3%", "note": "No value, as the tetragonal phase distorted past our own limits for counting it as that phase."}], "agreement": {"margin": 2.0, "all methods": {"on_each_member's_sign": {"agree": 5, "disagree": 0}, "on_each_pair's_order": {"agree": 8, "disagree": 1, "too_close_to_tell": 1}}, "PBEsol against r²SCAN+rVV10": {"on_each_member's_sign": {"agree": 5, "disagree": 0}, "on_each_pair's_order": {"agree": 9, "disagree": 0, "too_close_to_tell": 1}, "mean_difference": -8.66, "mean_absolute_difference_as_percent_of_the_mean_size": 11.9, "mean_absolute_difference_in_changes_between_members_as_percent_of_their_mean_size": 10.0}, "LDA against r²SCAN+rVV10": {"on_each_member's_sign": {"agree": 5, "disagree": 0}, "on_each_pair's_order": {"agree": 8, "disagree": 1, "too_close_to_tell": 1}, "mean_difference": -10.3, "mean_absolute_difference_as_percent_of_the_mean_size": 14.2, "mean_absolute_difference_in_changes_between_members_as_percent_of_their_mean_size": 74.7}, "HSE06 against r²SCAN+rVV10": {"on_each_member's_sign": {"agree": 5, "disagree": 0}, "on_each_pair's_order": {"agree": 9, "disagree": 0, "too_close_to_tell": 1}, "mean_difference": -8.3, "mean_absolute_difference_as_percent_of_the_mean_size": 11.4, "mean_absolute_difference_in_changes_between_members_as_percent_of_their_mean_size": 21.2}, "r²SCAN against r²SCAN+rVV10": {"on_each_member's_sign": {"agree": 3, "disagree": 0}, "on_each_pair's_order": {"agree": 3, "disagree": 0}, "mean_difference": 0.533, "mean_absolute_difference_as_percent_of_the_mean_size": 1.6, "mean_absolute_difference_in_changes_between_members_as_percent_of_their_mean_size": 12.7}}}, {"quantity": "the best-oriented polar phase's energy over that of the polar phase in the film's named orientation, in meV per formula unit", "methods_and_checks": ["DFT, from structures that the learned potential PET-MAD proposed. Each semilocal functional has its own relaxations, and any other method is a single point on those of r²SCAN+rVV10. A film is a bulk cell, strained from its own composition's stress-free polar phase. This phase takes its lowest orientation on that plane in r²SCAN+rVV10, while the polar one that it's set against isn't turned. The other methods mostly keep that orientation, which needn't be their lowest. The nearest checks against measurements follow, for r²SCAN+rVV10. The tetragonal phase's energy over the monoclinic's at 0 K, against the heats of that change in hot HfO2 and ZrO2: 28% too high on 2 values (mark 30%); the change is 98% off. This missed our marks. Whether the dopants with which one lab found a high remanent polarisation (Y, La, Sr, Ba, Nd, Sm and Er) favour polar over monoclinic HfO2, at 6.25%, more than those with a low one (Al, Ga, In, Mg, Co and Ni): 42 of 42 pairs go the right way. This met our marks. The order within either group wasn't tested. Which way HfO2's phases move with more Y, Sr, Ba, Mg or Ce, against experiment: 5 of 6 go the right way. This met our marks. The wrong one is Mg's."], "members": [{"member": "-3%", "r²SCAN+rVV10": -62.9, "r²SCAN": -60.6, "PBEsol": -59.7, "LDA": -62.7, "HSE06": -72.0}, {"member": "-2%", "r²SCAN+rVV10": -23.2, "r²SCAN": -22.2, "PBEsol": -22.4, "LDA": -23.5, "HSE06": -33.5}, {"member": "-1%", "r²SCAN+rVV10": 0.0, "r²SCAN": 0.0, "PBEsol": 0.0, "LDA": 0.0, "HSE06": 0.0}, {"member": "0%", "r²SCAN+rVV10": 0.0, "r²SCAN": 0.0, "PBEsol": 0.0, "LDA": 0.0, "HSE06": 0.0}, {"member": "1%", "r²SCAN+rVV10": -5.8, "r²SCAN": -5.6, "PBEsol": -5.5, "LDA": -5.7, "HSE06": -1.6}, {"member": "2%", "r²SCAN+rVV10": -16.8, "r²SCAN": -16.4, "PBEsol": -15.4, "LDA": -15.8, "HSE06": -11.7}, {"member": "3%", "note": "The polar phase isn't kept in r²SCAN.", "r²SCAN+rVV10": -28.7, "PBEsol": -26.1, "LDA": -27.1, "HSE06": -23.2}], "agreement": {"margin": 2.0, "all methods": {"on_each_member's_sign": {"agree": 4, "disagree": 0, "too_close_to_tell": 3}, "on_each_pair's_order": {"agree": 17, "disagree": 1, "too_close_to_tell": 3}}, "PBEsol against r²SCAN+rVV10": {"on_each_member's_sign": {"agree": 5, "disagree": 0, "too_close_to_tell": 2}, "on_each_pair's_order": {"agree": 20, "disagree": 0, "too_close_to_tell": 1}, "mean_difference": 1.19, "mean_absolute_difference_as_percent_of_the_mean_size": 6.0, "mean_absolute_difference_in_changes_between_members_as_percent_of_their_mean_size": 6.0}, "LDA against r²SCAN+rVV10": {"on_each_member's_sign": {"agree": 5, "disagree": 0, "too_close_to_tell": 2}, "on_each_pair's_order": {"agree": 20, "disagree": 0, "too_close_to_tell": 1}, "mean_difference": 0.371, "mean_absolute_difference_as_percent_of_the_mean_size": 2.3, "mean_absolute_difference_in_changes_between_members_as_percent_of_their_mean_size": 3.0}, "HSE06 against r²SCAN+rVV10": {"on_each_member's_sign": {"agree": 4, "disagree": 0, "too_close_to_tell": 3}, "on_each_pair's_order": {"agree": 17, "disagree": 1, "too_close_to_tell": 3}, "mean_difference": -0.657, "mean_absolute_difference_as_percent_of_the_mean_size": 24.9, "mean_absolute_difference_in_changes_between_members_as_percent_of_their_mean_size": 30.4}, "r²SCAN against r²SCAN+rVV10": {"on_each_member's_sign": {"agree": 4, "disagree": 0, "too_close_to_tell": 2}, "on_each_pair's_order": {"agree": 14, "disagree": 0, "too_close_to_tell": 1}, "mean_difference": 0.65, "mean_absolute_difference_as_percent_of_the_mean_size": 3.6, "mean_absolute_difference_in_changes_between_members_as_percent_of_their_mean_size": 3.7}}}, {"quantity": "the polar phase's gap, in eV", "methods_and_checks": ["DFT, from structures that the learned potential PET-MAD proposed. Each semilocal functional has its own relaxations, and any other method is a single point on those of r²SCAN+rVV10. A film is a bulk cell, strained from its own composition's stress-free polar phase. The gap counts a defect's level. The nearest checks against measurements follow. The HSE06 gap, against a film of Hf0.5Zr0.5O2: 6% too high on 1 value (mark 10%). This met our marks."], "members": [{"member": "-3%", "r²SCAN+rVV10": 4.59, "r²SCAN": 4.61, "PBEsol": 4.01, "LDA": 3.99, "HSE06": 5.69}, {"member": "-2%", "r²SCAN+rVV10": 4.58, "r²SCAN": 4.59, "PBEsol": 4.0, "LDA": 3.98, "HSE06": 5.67}, {"member": "-1%", "r²SCAN+rVV10": 4.55, "r²SCAN": 4.56, "PBEsol": 3.97, "LDA": 3.95, "HSE06": 5.63}, {"member": "0%", "r²SCAN+rVV10": 4.5, "r²SCAN": 4.52, "PBEsol": 3.93, "LDA": 3.92, "HSE06": 5.58}, {"member": "1%", "r²SCAN+rVV10": 4.42, "r²SCAN": 4.44, "PBEsol": 3.87, "LDA": 3.85, "HSE06": 5.5}, {"member": "2%", "r²SCAN+rVV10": 4.28, "r²SCAN": 4.34, "PBEsol": 3.75, "LDA": 3.7, "HSE06": 5.36}, {"member": "3%", "note": "The polar phase isn't kept in r²SCAN.", "r²SCAN+rVV10": 4.2, "PBEsol": 3.69, "LDA": 3.58, "HSE06": 5.28}], "agreement": {"margin": 0.03, "all methods": {"on_each_member's_sign": {"agree": 7, "disagree": 0}, "on_each_pair's_order": {"agree": 18, "disagree": 0, "too_close_to_tell": 3}}, "PBEsol against r²SCAN+rVV10": {"on_each_member's_sign": {"agree": 7, "disagree": 0}, "on_each_pair's_order": {"agree": 19, "disagree": 0, "too_close_to_tell": 2}, "mean_difference": -0.557, "mean_absolute_difference_as_percent_of_the_mean_size": 12.5, "mean_absolute_difference_in_changes_between_members_as_percent_of_their_mean_size": 17.9}, "LDA against r²SCAN+rVV10": {"on_each_member's_sign": {"agree": 7, "disagree": 0}, "on_each_pair's_order": {"agree": 18, "disagree": 0, "too_close_to_tell": 3}, "mean_difference": -0.593, "mean_absolute_difference_as_percent_of_the_mean_size": 13.3, "mean_absolute_difference_in_changes_between_members_as_percent_of_their_mean_size": 11.1}, "HSE06 against r²SCAN+rVV10": {"on_each_member's_sign": {"agree": 7, "disagree": 0}, "on_each_pair's_order": {"agree": 19, "disagree": 0, "too_close_to_tell": 2}, "mean_difference": 1.08, "mean_absolute_difference_as_percent_of_the_mean_size": 24.4, "mean_absolute_difference_in_changes_between_members_as_percent_of_their_mean_size": 4.2}, "r²SCAN against r²SCAN+rVV10": {"on_each_member's_sign": {"agree": 6, "disagree": 0}, "on_each_pair's_order": {"agree": 13, "disagree": 0, "too_close_to_tell": 2}, "mean_difference": 0.0233, "mean_absolute_difference_as_percent_of_the_mean_size": 0.5, "mean_absolute_difference_in_changes_between_members_as_percent_of_their_mean_size": 13.5}}}, {"quantity": "the barrier to uniform reversal by the tetragonal structure, in meV per formula unit", "methods_and_checks": ["DFT, from structures that the learned potential PET-MAD proposed. Each semilocal functional has its own relaxations, and any other method is a single point on those of r²SCAN+rVV10. A film is a bulk cell, strained from its own composition's stress-free polar phase. A barrier is its top over the starting state, so it leaves out the larger climb from any lower structure on the way. Barriers have no measured values. The nearest checks against measurements follow, for r²SCAN+rVV10. The steepest slope of a uniform reversal's energy against its polarisation, on the route where it's least, against the coercive fields along c of (111) HfO2 films with Ce, Y or Zr: 7.7 times as large on 5 values (mark 50%). This missed our marks. Films switch by nuclei and moving walls."], "members": [{"member": "-3%", "r²SCAN+rVV10": 111.2, "r²SCAN": 108.9, "PBEsol": 98.3, "LDA": 95.7, "HSE06": 98.8}, {"member": "-2%", "r²SCAN+rVV10": 101.9, "r²SCAN": 98.2, "PBEsol": 91.0, "LDA": 90.8, "HSE06": 92.0}, {"member": "-1%", "r²SCAN+rVV10": 97.7, "r²SCAN": 93.9, "PBEsol": 87.6, "LDA": 88.0, "HSE06": 87.9}, {"member": "0%", "r²SCAN+rVV10": 78.7, "r²SCAN": 73.4, "PBEsol": 69.9, "LDA": 72.8, "HSE06": 70.5}, {"member": "1%", "note": "Its own record lists a doubt. In r²SCAN the band by the tetragonal structure settled on another way than in r²SCAN+rVV10, so its top (71.6 meV per formula unit) isn't counted as this route's barrier. In PBEsol the band by the tetragonal structure settled on another way than in r²SCAN+rVV10, so its top (71.2 meV per formula unit) isn't counted as this route's barrier.", "r²SCAN+rVV10": 80.4, "LDA": 77.8, "HSE06": 70.0}, {"member": "2%", "note": "Its own record lists a doubt. In LDA the band by the tetragonal structure settled on another way than in r²SCAN+rVV10, so its top (67.9 meV per formula unit) isn't counted as this route's barrier.", "r²SCAN+rVV10": 66.8, "r²SCAN": 54.2, "PBEsol": 60.6, "HSE06": 59.0}, {"member": "3%", "note": "No value, as the reversed state relaxed to a structure nearer to the monoclinic phase."}], "agreement": {"margin": 2.0, "all methods": {"on_each_member's_sign": {"agree": 6, "disagree": 0}, "on_each_pair's_order": {"agree": 14, "disagree": 0, "too_close_to_tell": 1}}, "HSE06 against r²SCAN+rVV10": {"on_each_member's_sign": {"agree": 6, "disagree": 0}, "on_each_pair's_order": {"agree": 14, "disagree": 0, "too_close_to_tell": 1}, "mean_difference": -9.75, "mean_absolute_difference_as_percent_of_the_mean_size": 10.9, "mean_absolute_difference_in_changes_between_members_as_percent_of_their_mean_size": 9.6}, "r²SCAN against r²SCAN+rVV10": {"on_each_member's_sign": {"agree": 5, "disagree": 0}, "on_each_pair's_order": {"agree": 10, "disagree": 0}, "mean_difference": -5.54, "mean_absolute_difference_as_percent_of_the_mean_size": 6.1, "mean_absolute_difference_in_changes_between_members_as_percent_of_their_mean_size": 19.8}, "PBEsol against r²SCAN+rVV10": {"on_each_member's_sign": {"agree": 5, "disagree": 0}, "on_each_pair's_order": {"agree": 10, "disagree": 0}, "mean_difference": -9.78, "mean_absolute_difference_as_percent_of_the_mean_size": 10.7, "mean_absolute_difference_in_changes_between_members_as_percent_of_their_mean_size": 13.8}, "LDA against r²SCAN+rVV10": {"on_each_member's_sign": {"agree": 5, "disagree": 0}, "on_each_pair's_order": {"agree": 9, "disagree": 0, "too_close_to_tell": 1}, "mean_difference": -8.96, "mean_absolute_difference_as_percent_of_the_mean_size": 9.5, "mean_absolute_difference_in_changes_between_members_as_percent_of_their_mean_size": 35.8}}}, {"quantity": "the barrier to uniform reversal across the cation planes, in meV per formula unit", "methods_and_checks": ["DFT, from structures that the learned potential PET-MAD proposed. Each semilocal functional has its own relaxations, and any other method is a single point on those of r²SCAN+rVV10. A film is a bulk cell, strained from its own composition's stress-free polar phase. A barrier is its top over the starting state, so it leaves out the larger climb from any lower structure on the way. Barriers have no measured values. The nearest checks against measurements follow, for r²SCAN+rVV10. The steepest slope of a uniform reversal's energy against its polarisation, on the route where it's least, against the coercive fields along c of (111) HfO2 films with Ce, Y or Zr: 7.7 times as large on 5 values (mark 50%). This missed our marks. Films switch by nuclei and moving walls."], "members": [{"member": "-3%", "r²SCAN+rVV10": 118.5, "r²SCAN": 126.4, "PBEsol": 117.3, "LDA": 117.8, "HSE06": 131.2}, {"member": "-2%", "note": "Its own record lists a doubt. In PBEsol the band across the cation planes settled on another way than in r²SCAN+rVV10, so its top (136.3 meV per formula unit) isn't counted as this route's barrier.", "r²SCAN+rVV10": 137.8, "r²SCAN": 147.4, "LDA": 135.6, "HSE06": 154.3}, {"member": "-1%", "r²SCAN+rVV10": 152.9, "r²SCAN": 163.9, "PBEsol": 151.6, "LDA": 148.8, "HSE06": 173.7}, {"member": "0%", "r²SCAN+rVV10": 160.2, "r²SCAN": 172.1, "PBEsol": 160.2, "LDA": 156.7, "HSE06": 185.9}, {"member": "1%", "r²SCAN+rVV10": 162.3, "r²SCAN": 176.8, "PBEsol": 162.4, "LDA": 156.5, "HSE06": 192.0}, {"member": "2%", "r²SCAN+rVV10": 164.4, "r²SCAN": 182.7, "PBEsol": 164.1, "LDA": 153.9, "HSE06": 197.9}, {"member": "3%", "note": "The polar phase isn't kept in r²SCAN.", "r²SCAN+rVV10": 170.3, "PBEsol": 169.1, "LDA": 152.6, "HSE06": 208.4}], "agreement": {"margin": 2.0, "all methods": {"on_each_member's_sign": {"agree": 7, "disagree": 0}, "on_each_pair's_order": {"agree": 15, "disagree": 4, "too_close_to_tell": 2}}, "LDA against r²SCAN+rVV10": {"on_each_member's_sign": {"agree": 7, "disagree": 0}, "on_each_pair's_order": {"agree": 15, "disagree": 4, "too_close_to_tell": 2}, "mean_difference": -6.36, "mean_absolute_difference_as_percent_of_the_mean_size": 4.2, "mean_absolute_difference_in_changes_between_members_as_percent_of_their_mean_size": 32.1}, "HSE06 against r²SCAN+rVV10": {"on_each_member's_sign": {"agree": 7, "disagree": 0}, "on_each_pair's_order": {"agree": 21, "disagree": 0}, "mean_difference": 25.3, "mean_absolute_difference_as_percent_of_the_mean_size": 16.6, "mean_absolute_difference_in_changes_between_members_as_percent_of_their_mean_size": 54.6}, "r²SCAN against r²SCAN+rVV10": {"on_each_member's_sign": {"agree": 6, "disagree": 0}, "on_each_pair's_order": {"agree": 15, "disagree": 0}, "mean_difference": 12.2, "mean_absolute_difference_as_percent_of_the_mean_size": 8.2, "mean_absolute_difference_in_changes_between_members_as_percent_of_their_mean_size": 21.8}, "PBEsol against r²SCAN+rVV10": {"on_each_member's_sign": {"agree": 6, "disagree": 0}, "on_each_pair's_order": {"agree": 14, "disagree": 0, "too_close_to_tell": 1}, "mean_difference": -0.65, "mean_absolute_difference_as_percent_of_the_mean_size": 0.4, "mean_absolute_difference_in_changes_between_members_as_percent_of_their_mean_size": 3.9}}}, {"quantity": "the barrier on the lowest free path found, in meV per formula unit", "methods_and_checks": ["DFT, from structures that the learned potential PET-MAD proposed. Each semilocal functional has its own relaxations, and any other method is a single point on those of r²SCAN+rVV10. A film is a bulk cell, strained from its own composition's stress-free polar phase. A barrier is its top over the starting state, so it leaves out the larger climb from any lower structure on the way. On a free path the rows of atoms needn't reverse in step, so its barrier depends on the cell's size. The main method is r²SCAN+rVV10. The other methods have only the saddle that is highest in the main one. Barriers have no measured values. The nearest checks against measurements follow, for r²SCAN+rVV10. The steepest slope of a uniform reversal's energy against its polarisation, on the route where it's least, against the coercive fields along c of (111) HfO2 films with Ce, Y or Zr: 7.7 times as large on 5 values (mark 50%). This missed our marks. Films switch by nuclei and moving walls."], "members": [{"member": "-3%", "note": "Its own record lists a doubt. In PET-MAD the free path passes through a structure 38 meV per formula unit below both polar states. The barrier that is given counts from the start, and the climb out of that structure is larger.", "r²SCAN+rVV10": 31.6, "r²SCAN": 30.6, "PBEsol": 28.2, "LDA": 32.5, "HSE06": 31.6}, {"member": "-2%", "note": "Its own record lists a doubt. In PET-MAD the free path passes through a structure 35 meV per formula unit below both polar states. The barrier that is given counts from the start, and the climb out of that structure is larger.", "r²SCAN+rVV10": 30.6, "r²SCAN": 30.9, "PBEsol": 29.2, "LDA": 31.3, "HSE06": 32.2}, {"member": "-1%", "note": "Its own record lists a doubt. In PET-MAD the free path passes through a structure 34 meV per formula unit below both polar states. The barrier that is given counts from the start, and the climb out of that structure is larger.", "r²SCAN+rVV10": 33.7, "r²SCAN": 34.3, "PBEsol": 32.0, "LDA": 33.8, "HSE06": 35.8}, {"member": "0%", "r²SCAN+rVV10": 36.6, "r²SCAN": 37.5, "LDA": 35.8, "HSE06": 39.0}, {"member": "1%", "note": "Its own record lists a doubt. In PET-MAD the free path passes through a structure 39 meV per formula unit below both polar states. The barrier that is given counts from the start, and the climb out of that structure is larger.", "r²SCAN+rVV10": 33.1, "PBEsol": 30.7, "LDA": 31.8}, {"member": "2%", "note": "Its rows are in step at its top. Its own record lists a doubt. In PET-MAD the free path passes through a structure 52 meV per formula unit below both polar states. The barrier that is given counts from the start, and the climb out of that structure is larger.", "r²SCAN+rVV10": 23.4, "r²SCAN": 17.1, "PBEsol": 19.7, "LDA": 27.7, "HSE06": 17.1}, {"member": "3%", "note": "The polar phase isn't kept in r²SCAN. Not every route had a reversed state to search towards.", "r²SCAN+rVV10": 43.0, "PBEsol": 40.5, "LDA": 38.2, "HSE06": 48.5}]}, {"quantity": "the polarisation that reverses by the tetragonal structure, in μC/cm²", "methods_and_checks": ["DFT, from structures that the learned potential PET-MAD proposed. Each semilocal functional has its own relaxations, and any other method is a single point on those of r²SCAN+rVV10. A film is a bulk cell, strained from its own composition's stress-free polar phase. The nearest checks against measurements follow, for r²SCAN+rVV10. The polarisation by the tetragonal route, against spontaneous ones inferred from Y-doped HfO2 films: 12% off on 3 values (mark 20%). This met our marks. That polarisation, against √3 times the remanent one of (111) HfO2 films with Ce, Y or Zr: 2.1 times as large on 5 values (mark 20%); the changes are 46% off; 2 of 2 go the right way. This missed our marks. A remanent value counts only the part of a film that is polar and switches."], "members": [{"member": "-3%", "r²SCAN+rVV10": 56.9, "r²SCAN": 55.5, "PBEsol": 56.9, "LDA": 58.3}, {"member": "-2%", "r²SCAN+rVV10": 53.8, "r²SCAN": 52.3, "PBEsol": 54.0, "LDA": 55.5}, {"member": "-1%", "r²SCAN+rVV10": 50.9, "r²SCAN": 49.3, "PBEsol": 51.1, "LDA": 53.0}, {"member": "0%", "r²SCAN+rVV10": 48.6, "r²SCAN": 46.7, "PBEsol": 48.9, "LDA": 50.6}, {"member": "1%", "r²SCAN+rVV10": 45.3, "r²SCAN": 43.1, "PBEsol": 45.9, "LDA": 48.7}, {"member": "2%", "r²SCAN+rVV10": 41.3, "r²SCAN": 37.9, "PBEsol": 41.9, "LDA": 45.7}, {"member": "3%", "note": "No value, as the reversed state relaxed to a structure nearer to the monoclinic phase."}], "agreement": {"margin": 0.3, "all methods": {"on_each_member's_sign": {"agree": 6, "disagree": 0}, "on_each_pair's_order": {"agree": 15, "disagree": 0}}, "r²SCAN against r²SCAN+rVV10": {"on_each_member's_sign": {"agree": 6, "disagree": 0}, "on_each_pair's_order": {"agree": 15, "disagree": 0}, "mean_difference": -2.0, "mean_absolute_difference_as_percent_of_the_mean_size": 4.0, "mean_absolute_difference_in_changes_between_members_as_percent_of_their_mean_size": 11.7}, "PBEsol against r²SCAN+rVV10": {"on_each_member's_sign": {"agree": 6, "disagree": 0}, "on_each_pair's_order": {"agree": 15, "disagree": 0}, "mean_difference": 0.317, "mean_absolute_difference_as_percent_of_the_mean_size": 0.6, "mean_absolute_difference_in_changes_between_members_as_percent_of_their_mean_size": 4.1}, "LDA against r²SCAN+rVV10": {"on_each_member's_sign": {"agree": 6, "disagree": 0}, "on_each_pair's_order": {"agree": 15, "disagree": 0}, "mean_difference": 2.5, "mean_absolute_difference_as_percent_of_the_mean_size": 5.1, "mean_absolute_difference_in_changes_between_members_as_percent_of_their_mean_size": 19.1}}}, {"quantity": "the polarisation that reverses across the cation planes, in μC/cm²", "methods_and_checks": ["DFT, from structures that the learned potential PET-MAD proposed. Each semilocal functional has its own relaxations, and any other method is a single point on those of r²SCAN+rVV10. A film is a bulk cell, strained from its own composition's stress-free polar phase. The nearest checks against measurements follow, for r²SCAN+rVV10. The polarisation by the tetragonal route, against spontaneous ones inferred from Y-doped HfO2 films: 12% off on 3 values (mark 20%). This met our marks. That polarisation, against √3 times the remanent one of (111) HfO2 films with Ce, Y or Zr: 2.1 times as large on 5 values (mark 20%); the changes are 46% off; 2 of 2 go the right way. This missed our marks. A remanent value counts only the part of a film that is polar and switches."], "members": [{"member": "-3%", "r²SCAN+rVV10": 62.5, "r²SCAN": 63.5, "PBEsol": 62.8, "LDA": 63.3}, {"member": "-2%", "r²SCAN+rVV10": 63.2, "r²SCAN": 64.3, "PBEsol": 63.4, "LDA": 63.7}, {"member": "-1%", "r²SCAN+rVV10": 63.9, "r²SCAN": 65.2, "PBEsol": 64.1, "LDA": 64.0}, {"member": "0%", "r²SCAN+rVV10": 64.9, "r²SCAN": 66.3, "PBEsol": 64.9, "LDA": 64.5}, {"member": "1%", "r²SCAN+rVV10": 66.2, "r²SCAN": 68.0, "PBEsol": 66.1, "LDA": 65.2}, {"member": "2%", "r²SCAN+rVV10": 68.5, "r²SCAN": 71.0, "PBEsol": 68.2, "LDA": 66.2}, {"member": "3%", "note": "The polar phase isn't kept in r²SCAN.", "r²SCAN+rVV10": 72.5, "PBEsol": 72.6, "LDA": 68.6}], "agreement": {"margin": 0.3, "all methods": {"on_each_member's_sign": {"agree": 7, "disagree": 0}, "on_each_pair's_order": {"agree": 20, "disagree": 0, "too_close_to_tell": 1}}, "PBEsol against r²SCAN+rVV10": {"on_each_member's_sign": {"agree": 7, "disagree": 0}, "on_each_pair's_order": {"agree": 21, "disagree": 0}, "mean_difference": 0.0571, "mean_absolute_difference_as_percent_of_the_mean_size": 0.3, "mean_absolute_difference_in_changes_between_members_as_percent_of_their_mean_size": 6.1}, "LDA against r²SCAN+rVV10": {"on_each_member's_sign": {"agree": 7, "disagree": 0}, "on_each_pair's_order": {"agree": 20, "disagree": 0, "too_close_to_tell": 1}, "mean_difference": -0.886, "mean_absolute_difference_as_percent_of_the_mean_size": 1.9, "mean_absolute_difference_in_changes_between_members_as_percent_of_their_mean_size": 48.5}, "r²SCAN against r²SCAN+rVV10": {"on_each_member's_sign": {"agree": 6, "disagree": 0}, "on_each_pair's_order": {"agree": 15, "disagree": 0}, "mean_difference": 1.52, "mean_absolute_difference_as_percent_of_the_mean_size": 2.3, "mean_absolute_difference_in_changes_between_members_as_percent_of_their_mean_size": 24.2}}}]}